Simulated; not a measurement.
{"formula": "CuAu6", "space_group": "R-3m", "property": "Bader charges", "method": {"name": "r²SCAN, with Bader's analysis of the density", "program": "our DFT code", "known_error": "In our tests on over 100 crystals, our DFT code's and VASP's mean charges of an element differed by 0.01 e in the median, and by about 0.3 e at most, in perchlorates, where our DFT code's match a calculation with all the electrons."}, "notes": ["Sites are numbered by element in the order of the structure's list, and are given only where an element's atoms differ by 0.05 e or more.", "A Bader charge is not an oxidation state: in a salt it's usually smaller, and in an alloy it also counts how the atoms share the space.", "Our own script averages the atoms' charges, and gives any maximum of the density on a bond between two like atoms of a non-metal or metalloid to those atoms.", "Electrons between the atoms, as in an electride, count as an atom's unless the density has a maximum there.", "The values leave out spin–orbit coupling."], "structure": {"cell": {"a": 4.564, "c": 19.63}, "sites": [["Cu", "3a", 0, 0, 0], ["Au", "6c", 0, 0, 0.1391], ["Au", "6c", 0, 0, 0.2882], ["Au", "6c", 0, 0, 0.4279]], "relaxed_in": "r²SCAN", "starting_structure": "a calculated one from the Alexandria database"}, "values": {"mean_charges_e": {"Cu": 0.42, "Au": -0.07}, "charges_of_unlike_sites_e": {"Au1": -0.05, "Au2": -0.12, "Au3": -0.03}, "mean_basin_volumes_Å3": {"Cu": 11.7, "Au": 17.7}}, "ground_state": {"method": "r²SCAN", "program": "our DFT code", "energy_above_hull_meV_per_atom": 44, "magnetic_order": "none"}, "run_times": {"this_property": ["Our DFT code, r²SCAN single point with Bader charges (7 atoms, 864 k-points): 19 s on 4 vCPUs (AMD EPYC)."]}}